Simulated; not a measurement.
{"formula": "Ca2Ni3O8", "space_group": "C2/m", "property": "phonon spectrum", "method": {"name": "harmonic phonons by finite displacements in r²SCAN+U", "program": "The DFT code for the forces and phonopy 4.13 for the interpolation, with our own scripts for the force constants and sums", "known_error": "In our tests of r²SCAN on insulators without moments, the highest optical frequency at Γ, without any longitudinal shift, was typically 1.3% from the measured one (91 crystals) and the entropy at 298 K 1.2% (62), with nine in ten within about 6 and 4%, but one soft polar mode was 30% too low."}, "notes": ["The force constants are from frozen waves at 6 distinct wavevectors, on a superlattice that is at least 9 Å across.", "The LO–TO splitting is from Born charges and ε∞ found by perturbation theory with r²SCAN+U.", "The optical frequencies at Γ are without the shift of the longitudinal modes.", "On a superlattice under 10 Å across the displacements may be off by 5% or more, since it has few of the long waves on which they rest.", "The sums over the modes are given whether or not the crystal survives to each temperature, and leave out anharmonicity and thermal expansion.", "An instability between the calculated wavevectors could be missed, as could a weak one to a uniform strain.", "The Debye temperature is that of a Debye spectrum with the same mean frequency, and can lie far from the usual one, which rests on the sound waves.", "The dispersion's lines are in the reciprocal axes of the conventional cell, and run from Γ up to the wave that doubles the primitive cell. A point with * is interpolated, which is least sure for the lowest branches, and can make a real mode imaginary. At ζ = 0 the longitudinal modes have their shift for that direction. On a superlattice under 10 Å across, a low mode with * can be off by half or more, as one was in our test of HfVGe.", "Wavevectors q are in the reciprocal axes of the conventional cell.", "The remaining notes are on the crystal's structure and ground state.", "In a compound of low-spin Fe, Co or Ni without moments, the gap in r²SCAN+U can be too wide as well as too narrow."], "caution": "The crystal's structure or ground state is in some doubt; see the notes after the results.", "values": {"has_imaginary_modes": false, "highest_frequency_cm-1": 725, "optical_frequencies_at_gamma_cm-1": [200, 201, 202, 221, 232, 238, 269, 278, 295, 299, 315, 342, 349, 375, 401, 424, 435, 446, 448, 470, 489, 490, 544, 548, 553, 555, 558, 590, 592, 612, 615, 625, 640, 646, 673, 682], "highest_longitudinal_frequency_at_gamma_cm-1": 725, "frequencies_at_zone_boundary_cm-1": {"q = (1, 0, 0)": [78, 88, 145, 165, 191, 203, 220, 232, 261, 263, 263, 291, 312, 313, 348, 350, 384, 395, 426, 433, 448, 456, 469, 483, 494, 540, 548, 549, 552, 568, 592, 593, 600, 604, 636, 645, 654, 695, 721], "q = (1/2, 1/2, 1/2)": [102, 145, 156, 180, 188, 205, 220, 226, 241, 246, 262, 278, 299, 313, 333, 337, 350, 377, 423, 432, 447, 478, 478, 484, 514, 550, 551, 554, 567, 575, 592, 609, 616, 629, 634, 645, 649, 666, 678], "q = (1/2, 1/2, 0)": [105, 114, 122, 162, 198, 207, 213, 233, 242, 271, 274, 277, 288, 307, 343, 365, 367, 404, 406, 418, 450, 452, 487, 496, 514, 536, 548, 555, 558, 589, 593, 602, 609, 624, 636, 651, 651, 668, 684], "q = (1, 0, 1/2)": [114, 118, 135, 170, 192, 199, 214, 225, 228, 258, 270, 279, 304, 308, 320, 342, 366, 404, 422, 433, 440, 460, 470, 476, 518, 523, 531, 557, 568, 574, 593, 606, 616, 621, 644, 658, 669, 674, 684], "q = (0, 0, 1/2)": [132, 145, 149, 156, 183, 212, 220, 220, 252, 256, 271, 276, 300, 319, 321, 340, 348, 404, 417, 433, 444, 464, 466, 477, 516, 521, 533, 563, 567, 570, 593, 618, 624, 624, 646, 648, 651, 669, 673]}, "dispersion_cm-1": {"(ζ, 0, 0)": {"ζ = 0": [0, 0, 0, 200, 202, 202, 221, 232, 246, 269, 278, 299, 315, 330, 349, 374, 375, 401, 427, 435, 446, 450, 470, 489, 490, 544, 548, 553, 555, 558, 590, 591, 612, 615, 625, 640, 646, 682, 722], "ζ = 1/2*": [37, 60, 108, 177, 199, 215, 215, 221, 244, 270, 279, 294, 315, 331, 348, 356, 380, 398, 425, 434, 447, 453, 470, 486, 492, 541, 549, 552, 552, 563, 591, 592, 604, 609, 632, 641, 652, 688, 721], "ζ = 1": [78, 88, 145, 165, 191, 203, 220, 232, 261, 263, 263, 291, 312, 313, 348, 350, 384, 395, 426, 433, 448, 456, 469, 483, 494, 540, 548, 549, 552, 568, 592, 593, 600, 604, 636, 645, 654, 695, 721]}, "(0, ζ, 0)": {"ζ = 0": [0, 0, 0, 201, 202, 212, 221, 232, 238, 269, 278, 295, 299, 321, 342, 349, 376, 401, 424, 435, 446, 448, 488, 489, 490, 544, 548, 555, 558, 588, 591, 595, 612, 615, 640, 646, 673, 674, 682], "ζ = 1/2*": [98, 114, 134, 171, 174, 199, 226, 236, 259, 265, 271, 273, 286, 304, 345, 365, 367, 404, 406, 418, 450, 451, 487, 496, 514, 536, 547, 554, 559, 589, 595, 601, 611, 624, 637, 641, 667, 671, 672], "ζ = 1": [78, 88, 145, 165, 191, 203, 220, 232, 261, 263, 263, 291, 312, 313, 348, 350, 384, 395, 426, 433, 448, 456, 469, 483, 494, 540, 548, 549, 552, 568, 592, 593, 600, 604, 636, 645, 654, 695, 721]}, "(0, 0, ζ)": {"ζ = 0": [0, 0, 0, 200, 202, 207, 221, 232, 239, 269, 278, 299, 303, 315, 343, 349, 375, 401, 425, 435, 446, 448, 470, 489, 491, 544, 548, 553, 555, 589, 590, 591, 612, 625, 640, 640, 655, 682, 705], "ζ = 1/4*": [67, 78, 121, 186, 198, 215, 220, 224, 252, 253, 264, 281, 307, 315, 329, 334, 390, 402, 407, 437, 443, 455, 470, 482, 506, 536, 539, 558, 562, 577, 591, 605, 619, 630, 636, 644, 653, 677, 690], "ζ = 1/2": [132, 145, 149, 156, 183, 212, 220, 220, 252, 256, 271, 276, 300, 319, 321, 340, 348, 404, 417, 433, 444, 464, 466, 477, 516, 521, 533, 563, 567, 570, 593, 618, 624, 624, 646, 648, 651, 669, 673]}}, "density_of_states": {"bin_width_cm-1": 40, "percent_of_modes": [0, 1, 3, 4, 5, 9, 8, 6, 6, 4, 6, 7, 6, 8, 8, 9, 9, 2, 0]}, "mean_frequency_cm-1": 415, "mean_frequency_by_element_cm-1": {"Ca": 239, "Ni": 362, "O": 479}, "debye_temperature_of_the_mean_frequency_K": 797, "widest_gap_cm-1": 0, "zero_point_energy_meV_per_atom": 77.3, "vibrational_free_energy_meV_per_atom": {"50 K": 77, "100 K": 76, "200 K": 71, "298 K": 59, "600 K": -12, "1000 K": -159}, "vibrational_entropy_J_per_K_mol_atoms": {"50 K": 0.5, "100 K": 2.5, "200 K": 8.6, "298 K": 14.8, "600 K": 29.2, "1000 K": 41.2}, "isochoric_heat_capacity_J_per_K_mol_atoms": {"50 K": 1.3, "100 K": 5.2, "200 K": 12.9, "298 K": 17.7, "600 K": 22.7, "1000 K": 24.1}, "isochoric_specific_heat_at_298_K_J_per_g_K": 0.6, "mean_on_site_force_constant_N_per_m": {"Ca": 153, "Ni": 556, "O": 240}, "rms_displacement_along_one_axis_at_298_K_Å": {"Ca": 0.074, "Ni": 0.058, "O": 0.075}, "rms_displacement_along_one_axis_at_0_K_Å": {"Ca": 0.045, "Ni": 0.033, "O": 0.052}, "rms_displacement_by_axis_at_298_K_Å": {"Ca": {"a": 0.072, "b": 0.075, "c": 0.076}, "Ni": {"a": 0.062, "b": 0.057, "c": 0.055}, "O": {"a": 0.076, "b": 0.075, "c": 0.074}}}, "structure": {"cell": {"a": 10.895, "b": 5.728, "c": 4.875, "beta": 109.3}, "sites": [["Ca", "4i", 0.2767, 0, 0.8336], ["Ni", "2a", 0, 0, 0], ["Ni", "4h", 0, 0.2528, 0.5], ["O", "4i", 0.0944, 0, 0.3994], ["O", "4i", 0.3989, 0, 0.5386], ["O", "8j", 0.0987, 0.2231, 0.8891]], "relaxed_in": "r²SCAN+U (U = 2.4 eV on Ni)", "starting_structure": "a calculated one from the Materials Project"}, "ground_state": {"method": "r²SCAN+U", "program": "dft", "energy_above_hull_meV_per_atom": 29, "magnetic_order": "none"}, "notes_on_the_results": {"notes": ["The zone's boundary is listed only where a wave doubles the cell. The softest mode there has 59% of its kinetic energy on Ni and 38% on O, and moves the atoms mostly along b.", "The spectrum has no gap wider than 6 cm⁻¹.", "The remaining notes are on the crystal's structure and ground state.", "Learned potentials relaxed some other structures of this formula and put them higher, and DFT didn't calculate them, so one may still be lower."]}, "run_times": {"this_property": ["r²SCAN+U single point (13 atoms, 192 k-points): 21 s on 4 vCPUs (AMD EPYC).", "r²SCAN+U single point, 105 runs: from 10 s (13 atoms, 192 k-points) to 29 s (26 atoms, 96 k-points) on 16 vCPUs (AMD EPYC), summing to 35 min.", "r²SCAN+U DFPT permittivity and Born charges with their ground state (13 atoms, 189 k-points, 320-point k-mesh for the field's response in a reduced basis): 4.8 min on 16 vCPUs (AMD EPYC).", "phonopy, phonon spectrum and thermal properties from given force constants (13 atoms): 20 s on 4 vCPUs (Intel Xeon).", "phonopy, phonon density of states from given force constants (13 atoms): 8 s on 4 vCPUs (Intel Xeon).", "phonopy, phonon dispersion from given force constants (13 atoms): 1 s on 4 vCPUs (Intel Xeon).", "Together these used 11 vCPU-hours."]}}